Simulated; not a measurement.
{"formula": "BaVO3", "space_group": "Pm-3m", "property": "phonon spectrum", "method": {"name": "harmonic phonons by finite displacements in r²SCAN+U", "program": "Our DFT code for the forces and phonopy 4.13 for the interpolation, with our own scripts for the force constants and sums", "known_error": "In our tests of r²SCAN, 11 of 136 crystals with a measured structure had an imaginary mode, and in 7 crystals whose lowest mode was at 20i to 73i cm⁻¹, VASP's lay within 9 cm⁻¹ of it."}, "notes": ["The force constants are from frozen waves at 5 distinct wavevectors, on a superlattice that is at least 11 Å across.", "The electrons are smeared by 0.15 eV, which weakens any anomaly that comes from the Fermi surface.", "The zone's boundary is listed only where a wave doubles the cell.", "r²SCAN can invent an imaginary mode in a magnetic metal: in our test it gave a stable ferromagnet (hcp Co) a large one, in two programs.", "The k-points can move a metal's low modes far: in our tests a denser mesh raised one by half in one metal, and made a large imaginary one real in another.", "The spectrum is that of this magnetic state, and weak moments that the real metal lacks could hide an instability.", "The dispersion's lines are in the reciprocal axes of the conventional cell, and run from Γ up to the wave that doubles the primitive cell. A point with * is interpolated, which is least sure for the lowest branches, and can make a real mode imaginary. A mode with * that lies below the lowest calculated one may be the interpolation's own error.", "A negative frequency is an imaginary one.", "The remaining notes are on the crystal's structure and ground state.", "A real form can lie above another if it is made at high pressure or temperature. DFT can also misrank two forms, as r²SCAN puts rutile above anatase, and hcp Co above bcc.", "r²SCAN+U can choose the wrong magnetic order, or give one to a crystal that really has none.", "A U can give moments to a compound with one d electron that really has none, as it does the metal SrVO₃, and VO₂, whose ions really pair."], "caution": "Some of these results are doubtful; see the notes after them.", "structure": {"cell": {"a": 3.939}, "sites": [["Ba", "1a", 0, 0, 0], ["V", "1b", 0.5, 0.5, 0.5], ["O", "3c", 0, 0.5, 0.5]], "relaxed_in": "r²SCAN+U (U = 1 eV on V)", "starting_structure": "a calculated one from the Materials Project"}, "values": {"has_imaginary_modes": true, "most_imaginary_frequency_cm-1": -430, "most_imaginary_at": "X", "highest_frequency_cm-1": 1349, "optical_frequencies_at_gamma_cm-1": [159, 159, 159, 189, 189, 189, 352, 352, 352, 488, 488, 488], "frequencies_at_zone_boundary_cm-1": {"X": [-430, 112, 112, 115, 115, 158, 240, 240, 261, 355, 355, 379, 459, 459, 532], "M": [42, 104, 104, 117, 246, 292, 292, 357, 385, 385, 438, 438, 461, 481, 1349], "R": [144, 144, 144, 229, 229, 229, 304, 345, 345, 345, 461, 461, 461, 628, 628]}, "dispersion_cm-1": {"(ζ, 0, 0)": {"ζ = 0": [0, 0, 0, 158, 158, 158, 189, 189, 189, 352, 352, 352, 488, 488, 488], "ζ = 1/8*": [-193, -102, -102, 85, 85, 91, 176, 176, 196, 352, 352, 355, 466, 466, 471], "ζ = 1/4*": [-404, -197, -197, 76, 76, 125, 164, 164, 226, 354, 354, 364, 443, 443, 487], "ζ = 3/8*": [-449, 21, 21, 101, 101, 149, 177, 177, 252, 356, 356, 374, 446, 446, 520], "ζ = 1/2": [-430, 112, 112, 115, 115, 158, 240, 240, 261, 355, 355, 379, 459, 459, 532]}, "(ζ, ζ, 0)": {"ζ = 0": [0, 0, 0, 158, 158, 158, 189, 189, 189, 352, 352, 352, 488, 488, 488], "ζ = 1/8*": [-280, -206, -181, 61, 67, 113, 169, 185, 197, 346, 353, 363, 449, 450, 472], "ζ = 1/4*": [-341, -288, 75, 84, 136, 147, 189, 229, 275, 331, 362, 389, 413, 489, 535], "ζ = 3/8*": [-167, 95, 106, 114, 196, 248, 253, 294, 299, 377, 403, 416, 425, 495, 1090], "ζ = 1/2": [42, 104, 104, 117, 246, 292, 292, 357, 385, 385, 438, 438, 461, 481, 1349]}, "(ζ, ζ, ζ)": {"ζ = 0": [0, 0, 0, 158, 158, 158, 189, 189, 189, 352, 352, 352, 488, 488, 488], "ζ = 1/8*": [-339, -339, -104, 65, 65, 130, 179, 191, 191, 339, 363, 363, 437, 437, 478], "ζ = 1/6*": [-395, -395, -61, 75, 75, 140, 198, 200, 200, 328, 369, 369, 429, 429, 486], "ζ = 1/4": [-285, -285, 104, 104, 115, 236, 236, 238, 300, 323, 376, 376, 440, 440, 507], "ζ = 3/8*": [128, 134, 134, 245, 245, 253, 294, 294, 310, 432, 440, 440, 488, 569, 569], "ζ = 1/2": [144, 144, 144, 229, 229, 229, 304, 345, 345, 345, 461, 461, 461, 628, 628]}}, "density_of_states": {"bin_width_cm-1": 100, "percent_of_modes": [6, 21, 18, 19, 17, 5, 1, 1, 1, 0, 0, 0, 0, 0], "percent_imaginary": 10.0}, "mean_frequency_cm-1": null, "zero_point_energy_meV_per_atom": null, "vibrational_entropy_J_per_K_mol_atoms": null, "isochoric_heat_capacity_J_per_K_mol_atoms": null}, "ground_state": {"method": "r²SCAN+U", "program": "our DFT code", "energy_above_hull_meV_per_atom": 95, "magnetic_order": "ferromagnetic"}, "notes_on_the_results": {"notes": ["The imaginary modes weren't calculated again with more k-points, although too few can make one where the bands are steep.", "There are imaginary modes at 2 of the 5 wavevectors that were calculated. The lowest calculated mode is 430i cm⁻¹ at X. It has 100% of its kinetic energy on O, and moves the atoms mostly along the wavevector. O moves furthest. So the crystal, as calculated, would distort at 0 K.", "The sums over the modes don't count as values, since they need every mode to be real. With every imaginary mode, which is 10.0% of all, taken as a real one of the same size, the sums over the zone give a mean frequency of 310 cm⁻¹, a zero-point energy of 57.7 meV per atom, and at 298 K an entropy of 21.6 and a heat capacity of 20.3 J/(K·mol of atoms).", "It's calculated as a metal, without LO–TO splitting, so if the real crystal has a gap, the top of each band of modes may be too low.", "The forces are those of its calculated ferromagnetic order at 0 K.", "The remaining notes are on the crystal's structure and ground state.", "Another structure of this formula, one from the Materials Project in space group C2, lies 29 meV per atom below the crystal.", "The lowest calculated mixture of competing phases rests on the fitted energy of V, with which that metal's compounds are usually off by 0.1 eV for each of its atoms, and seldom by over 0.3. Alloys and other metal-rich compounds of V are left out in r²SCAN+U, and one of them might lower the mixture.", "The V ions lie on a symmetry axis and, by a rough count from the net moment, may have their d level partly filled, and no run started from a Jahn–Teller distortion that alternates from ion to ion. So r²SCAN+U could have missed a gap that needs such a distortion, or an order of the orbitals or charges.", "The crystal comes out as a metal with its U, which suits insulators: a U favours moments, and an order of charges or orbitals that would open a gap can be missed."]}, "run_times": {"this_property": ["Our DFT code, r²SCAN+U single point (5 atoms, 2,000 k-points, spin-polarised): 14 s on 4 vCPUs (AMD EPYC).", "Our DFT code, r²SCAN+U single point, 11 runs (spin-polarised): from 23 s (5 atoms, 2,000 k-points) to 4.3 min (20 atoms, 500 k-points) on 16 vCPUs (AMD EPYC), summing to 19 min.", "phonopy, phonon spectrum and thermal properties from given force constants (5 atoms): 2 s on 4 vCPUs (AMD EPYC).", "phonopy, phonon density of states from given force constants (5 atoms): 2 s on 4 vCPUs (AMD EPYC).", "phonopy, phonon dispersion from given force constants (5 atoms): 1 s on 4 vCPUs (AMD EPYC).", "Together these used 5.2 vCPU-hours."]}}